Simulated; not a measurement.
{"material": "amorphous Ta₄₄Si₃₁Hf₂₅ oxide", "nominal_atomic_percent": {"Hf": 7.76, "O": 68.94, "Si": 9.63, "Ta": 13.66}, "how_its_cells_were_made": "The learned potential PET-MAD-S 1.6 cooled 6 melts of about 102 atoms (starting temperature 4200 to 4500 K) at 92 to 99 K/ps, with its pressure corrected to DFT's, to 45% of their starting temperature, and then to 300 K in a few ps. VASP, in r²SCAN+rVV10 without spin, then relaxed each glass's atoms and volume at 0 K. Springs kept the hot anions from pairing. So fast a quench leaves more disorder than a real glass has, and the composition may really crystallise or unmix.", "cells": 6, "density": {"method": "The volume that VASP's r²SCAN+rVV10 gave after the learned potential's quench.", "known_error": "It was 4% from the measured density (root mean square) in 45 oxide glasses and dense films.", "g_per_cm3": 6.26}, "thermal_conductivity": {"method": "Calculated by the harmonic theory of Allen and Feldman, in r²SCAN+rVV10 without spin, by our plane-wave PAW DFT code. That relaxed each cell's atoms again at its volume, to 0.003 eV/Å, and found its force constants by perturbation theory, at 500 eV and Γ. They were interpolated to 4×4×4 wavevectors, with the long-ranged forces of the Born charges. A mode's diffusivity sums its couplings to the others by the heat flux, and we gave that sum's delta function a Gaussian's standard deviation of 1.2 meV, which is four spacings of the lower half of the modes. The modes have Bose–Einstein statistics, and the structure is frozen at every temperature. Anharmonicity, the long free paths of sound waves, any electrons' heat and a film's interfaces are left out.", "known_error": "It usually reads low, and it failed its check on films. For about 55 bulk oxide glasses at room temperature, it gave a median 0.8 of the measured value, and 0.65 to 1.1 for eight in ten. About a quarter of those were measured as diffusivities, which we multiplied by our own heat capacities. For 19 oxide and nitride films the median was 0.8 too, but that range was 0.5 to 1.6, and it predicted the changes between one laboratory's films no better than assuming none. In–Zn and In–Ga–Zn oxides read 0.45 to 0.75, and no oxide of Hf or Zr could be checked. Other temperatures are nearly unchecked, and the cold values can be much lower still, as Si₃N₄'s was at 100 K.", "numerical_tests": "In tests on three to fourteen oxide cells each, other k-points, a higher cutoff or HSE06 moved the value at 300 K by under 2%. Twice the atoms moved Al₂O₃'s by 2%, and SiO₂'s by −1 ± 8%. VASP's force constants, with our own sum, agreed within 3% in two cells.", "cautions": ["Some of these results are doubtful; see the notes after them."], "at_300_k_w_per_m_k": 0.62, "its_standard_error_over_the_cells": 0.01, "by_cell_at_300_k_w_per_m_k": {"1": 0.636, "2": 0.602, "3": 0.625, "4": 0.632, "5": 0.65, "6": 0.572}, "thermal_diffusivity_at_300_k_mm2_per_s": 0.298, "by_temperature_w_per_m_k": {"100 K": 0.332, "150 K": 0.44, "200 K": 0.517, "250 K": 0.575, "300 K": 0.62, "400 K": 0.68, "500 K": 0.718, "600 K": 0.742}, "notes_on_the_results": {"cautions": ["In cell 4, some interpolated modes away from Γ are imaginary, and are left out."]}}, "minimum_thermal_conductivity": {"method": "Cahill and Pohl's formula, for comparison, with the speeds of sound from Voigt's averages of VASP's r²SCAN+rVV10 elastic constants. For those a learned potential proposed how the ions follow a strain.", "known_error": "For about 75 oxides and nitrides, the value at 300 K was a median 1.0 times the measured one, and 0.7 to 1.6 for eight in ten. Such cells' Young's moduli average about a fifth under the measured ones, so the speeds are probably a tenth low.", "longitudinal_and_transverse_speeds_km_per_s": [4.13, 2.31], "at_300_k_w_per_m_k": 0.78, "at_high_temperature_w_per_m_k": 0.84}, "thermodynamics": {"method": "Our harmonic sums over the same r²SCAN+rVV10 modes of our DFT code, at constant volume.", "known_error": "They weren't checked against measurements. They leave out anharmonicity, expansion, the glass transition and the configurational entropy.", "heat_capacity_j_per_g_k": {"100 K": 0.139, "150 K": 0.206, "200 K": 0.259, "250 K": 0.3, "300 K": 0.332, "400 K": 0.378, "500 K": 0.406, "600 K": 0.424}, "vibrational_entropy_at_300_k_j_per_k_and_mole_of_atoms": 18.7, "zero_point_energy_mev_per_atom": 80.2}, "vibrations": {"method": "Our sums over the same harmonic r²SCAN+rVV10 modes and Allen–Feldman diffusivities of our DFT code, with the cells pooled. A participation ratio is 1 where all atoms share a mode's energy equally.", "known_error": "They weren't checked against measurements. In four cells of various glasses, VASP's wavenumbers agreed within about 5 cm⁻¹ (root mean square). So small a cell describes the lowest band poorly, and overstates a localised mode's participation ratio.", "columns": ["per cent of the modes", "their mean diffusivity in mm²/s", "per cent of the conductivity at 300 K", "their mean participation ratio at Γ", "per cent of the infrared intensity at Γ, by the Born charges of every cell"], "by_wavenumber_per_cm": {"0 to 100": [10.0, 0.536, 25.5, 0.23, 0.6], "100 to 200": [16.2, 0.343, 25.7, 0.34, 3.0], "200 to 300": [14.4, 0.27, 16.6, 0.36, 7.4], "300 to 400": [13.7, 0.247, 12.9, 0.34, 11.7], "400 to 500": [11.1, 0.194, 7.2, 0.27, 10.8], "500 to 600": [8.0, 0.151, 3.4, 0.19, 9.3], "600 to 700": [7.0, 0.191, 3.0, 0.17, 14.6], "700 to 800": [5.1, 0.267, 2.4, 0.18, 13.3], "800 to 900": [4.3, 0.234, 1.4, 0.16, 8.9], "900 to 1000": [4.7, 0.215, 1.1, 0.14, 10.9], "1000 to 1100": [4.1, 0.179, 0.6, 0.11, 7.0], "1100 to 1200": [1.4, 0.144, 0.1, 0.05, 2.5], "1200 to 1300": [0.1, 0.008, 0.0, 0.02, 0.1]}}, "dielectric_response": {"method": "Perturbation theory in r²SCAN+rVV10 by our DFT code, on a shifted 2×2×2 mesh, with the ions' part from the harmonic modes at Γ. One soft mode can dominate that part in a cell, so these are medians over every cell.", "known_error": "These weren't themselves checked against measurements. In 356 oxide cells both constants were a median 2% above those of a method in VASP, whose static constant erred by about 25% against measured oxides. That one was 1.6 to 1.8 times too high for five of nine films with much La or Zr, and only 0.4 to 0.6 of the four highest measured constants, those of Nb₂O₅, SrTa₂O₆, LaLuO₃ and a bismuth borate.", "electronic_dielectric_constant": 3.54, "static_dielectric_constant": 14.4, "mean_born_charges_e": {"Hf": 4.95, "O": -2.2, "Si": 3.78, "Ta": 5.66}}, "run_times": ["r²SCAN+rVV10 relaxation, perturbation theory with a field and Allen–Feldman sums in our DFT code, 6 runs (100 to 103 atoms): 673 to 837 s each on 16 vCPUs (AMD EPYC)."]}